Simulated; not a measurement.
{"property": "adsorption energy", "adsorbate": "HNMe2", "adsorbate_name": "dimethylamine", "adsorbate_formula": "C2H7N", "surface": "bare amorphous Al₂O₃", "series": ["Adsorption of HNMe2 on bare Al₂O₃, changing its form and face", "Adsorption of HNMe2 on amorphous Al₂O₃, changing how the surface is ended"], "definition": "The energy of the slab with one adsorbate, less those of the relaxed clean slab and the free adsorbate, so that a negative one means binding. It has no zero-point, thermal or spin–orbit term.", "method": "Plane-wave PAW DFT, with a dipole correction and Gaussian smearing of 0.01 eV, extrapolated to none. r²SCAN+rVV10 relaxed the slabs at a cutoff of 570 eV with the Γ point. rev-vdW-DF2, RPBE-D3, HSE06-D3 and ωB97M-V are self-consistent single points on those structures, at 510 eV (570 for ωB97M-V). D3 is the dftd3 library's, with zero damping for RPBE and Becke–Johnson damping for HSE06. The free adsorbate is in a box, at Γ, relaxed from a conformer that the learned potential OrbMol chose. The DFT code's cutoffs are the middle of a smooth edge, and its single points have its search for lower electronic states. The slab's runs have no spin, and that with the adsorbate was tested for a magnetic state.", "slab": "The slab was cut from a glass that the learned potential PET-MAD-S 1.6 quenched from the melt, and that r²SCAN+rVV10 relaxed to zero stress. Its lower part is held, and carries three split water molecules. That potential placed the water, and annealed the slab, and r²SCAN+rVV10 then chose among several forms. Its cell has 36 Al, 57 O and 6 H, and one adsorbate on one side, which is 0.90 per nm².", "search": "The learned potential PET-MAD with D3 proposed poses from 80 starts and 48 further moves. DFT took a few steps in 10 trials, and went on to relax 4. The search was for the whole molecule, and didn't look for its reactions, whose products may lie much lower. Starts were put in contact, so a barrier may lie between the gas and a structure here.", "known_errors": "Against 25 measured energies of small molecules on bare MgO, TiO₂ and ZnO, r²SCAN+rVV10 passed our check. It missed them by 0.12 eV on average (20% of their mean), always binding too strongly, and changes between like cases by 0.08 eV (23%). The other methods' errors in the energies were 9% in rev-vdW-DF2, 17% in RPBE-D3, 24% in HSE06-D3 and 19% in ωB97M-V. None of those faces was a glass, so this case counts as unchecked. In 76 adsorptions of molecules on silicon and, less often, its oxide and nitride, mostly weak ones, the mean differences from our values corrected to CCSD(T) were 8% (0.05 eV) for r²SCAN+rVV10, 10% for rev-vdW-DF2, 12% for ωB97M-V, 15% for RPBE-D3 and 17% for HSE06-D3. In 70 random cases, two searches that were at least as thorough as this one differed by over 0.05 eV in five (by up to 1.2 eV, or about 50%), and in a sixth only one of them found a minimum with the molecule whole. So a lower structure is missed in a few per cent or more. In 25 cases, 1.3 to 2 times the area moved the energy by 0.02 eV on average (1%), and 0.19 at most. In 27 cases on nine crystalline faces, a slab half as thick again moved it by 0.01 eV on average (1%) and 0.08 at most, but on rutile TiO₂(110) the thickness moved it by up to 0.3 eV (12%). ", "notes": ["This is one patch of 1.1 nm² of one glass, whose sites differ from each other and from other patches'."], "adsorption_energy_eV": {"r²SCAN+rVV10": -1.91, "rev-vdW-DF2": -1.76, "RPBE-D3": -1.7, "HSE06-D3": -1.88, "ωB97M-V": -1.88}, "agreement": "The 5 functionals agree on the sign. They span 0.21 eV, or 11% of r²SCAN+rVV10's value.", "log10_of_the_desorption_rate_per_s": {"about": "Only an estimate, which takes the binding energy for the barrier. Its prefactor of 1e16 per second is assumed, and could be off by two or three powers of ten. Each 0.1 eV of error in the energy is about another, and r²SCAN+rVV10 mostly binds too strongly, so the true rate is probably higher, and may lie outside the range. A reaction may come first.", "150 °C": {"r²SCAN+rVV10": -7, "range_over_the_functionals": [-7, -4]}, "300 °C": {"r²SCAN+rVV10": -1, "range_over_the_functionals": [-1, 1]}}, "in_r²SCAN+rVV10": {"geometry": {"about": "A bond here is a distance within 0.4 Å of the sum of two covalent radii, or 0.3 Å with H.", "binding": "Its N is bonded to 1 Al of the surface.", "bonds_to_the_surface": {"adsorbate N (which had bonds to 2 C and 1 H) to surface Al (which had bonds to 3 O)": {"ang": [1.99], "bond_index_ICOBI": [0.39]}}, "height_of_its_lowest_N_over_the_outermost_O_ang": 1.61, "its_most_changed_bonds_free_and_adsorbed_ang": {"C–N": [[1.452, 1.479], [1.452, 1.476]], "C–H": [[1.103, 1.093], [1.103, 1.093], [1.092, 1.09], [1.092, 1.09]]}, "angles_free_and_adsorbed_deg": {"at its bonded N": [[109.4, 109.4, 112.1], [108.1, 109.0, 112.0]]}, "largest_move_in_the_slab_but_for_H_ang": {"Al": 0.37}, "shortest_distance_to_its_periodic_images_ang": 7.12}, "parts_of_the_energy_eV": {"straining_the_slab": 0.33, "straining_the_adsorbate": 0.03, "joining_the_two_in_those_shapes": -2.27}, "rVV10's_term_within_the_whole_eV": -0.19, "bader_charges_e": {"net_on_the_adsorbate's_atoms": 0.02, "at_its_closest_bonds_before_and_after": {"adsorbate N (which had bonds to 2 C and 1 H)": [-1.03, -1.21], "surface Al (which had bonds to 3 O)": [2.54, 2.56]}}, "dipole_of_the_free_adsorbate_debye": 0.97, "shift_of_the_vacuum_level_on_adsorption_eV": -1.35, "structure": {"about": "In Å, from the slab's nearest atom, with z along the outward normal.", "cell_ang": [[10.363, 0.0, 0.0], [-0.074, 10.699, 0.0], [0.0, 0.0, 31.0]], "adsorbate": ["C 0.21 0.29 2.80", "N 0.51 -0.74 1.78", "C 1.87 -1.29 1.92", "H -0.81 0.62 2.68", "H 0.36 -0.11 3.81", "H 0.89 1.13 2.64", "H -0.17 -1.49 1.88", "H 2.01 -2.12 1.22", "H 2.04 -1.65 2.94", "H 2.59 -0.51 1.69"], "nearest_atoms_of_the_slab": ["Al 0.00 0.00 0.00", "O 2.85 -2.99 -1.04", "O -1.69 -0.04 0.17", "O 0.61 -1.28 -1.11", "Al 2.29 -1.47 -1.54", "O 3.43 -0.16 -1.02", "O 1.10 1.26 -0.33", "O -1.76 -2.61 -0.47", "Al 2.58 1.51 -1.15", "Al -2.72 -1.10 -0.77"]}}, "orbital_levels_from_the_vacuum_eV": {"about": "A thin slab's edges differ from a thick crystal's, and may be those of either face. An empty level within 1.2 eV of the vacuum is left out.", "r²SCAN+rVV10": {"clean_slab_over_the_whole_zone": {"highest_filled": -7.2, "lowest_empty": -2.87}, "free_adsorbate": {"highest_filled": -5.28}, "with_the_adsorbate_on_the_mesh": {"highest_filled": -5.66, "lowest_empty": -1.55, "shares_of_those_on_the_adsorbate": [0.03, 0.02]}}, "HSE06": {"clean_slab_over_the_whole_zone": {"highest_filled": -8.03, "lowest_empty": -2.64}, "free_adsorbate": {"highest_filled": -6.07}, "with_the_adsorbate_on_the_mesh": {"highest_filled": -6.48, "lowest_empty": -1.31, "shares_of_those_on_the_adsorbate": [0.04, 0.04]}}}, "runs_below": "They are those on the slab with its adsorbate, and any that ran out of memory. The references' had like inputs, and are left out with their warnings. The first steps were stopped after six on purpose, which the DFT code can call a failure.", "run_times": ["search for poses with the learned potential PET-MAD-S 1.6.0 and D3 (109 atoms): 1,290 s on 16 vCPUs (AMD EPYC).", "r²SCAN+rVV10 first steps from several poses in the DFT code, 3 runs (109 atoms): 139 to 517 s each on 8 vCPUs (AMD EPYC, Intel Xeon).", "r²SCAN+rVV10 relaxation, 4 runs (109 atoms): 34 to 325 s each on 8 vCPUs (AMD EPYC, Intel Xeon).", "r²SCAN+rVV10 single point, 2 runs (109 atoms): 166 to 294 s each on 8 vCPUs (Intel Xeon).", "rev-vdW-DF2 and RPBE single points (109 atoms): 37 s on 8 vCPUs (AMD EPYC).", "HSE06 single point (109 atoms): 245 s on 8 vCPUs (AMD EPYC).", "ωB97M-V single point (109 atoms): 989 s on 8 vCPUs (Intel Xeon)."]}